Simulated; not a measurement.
{"formula": "Ti2Ta4C3As3", "space_group": "C2/c", "property": "relaxed structure and formation energy", "method": {"name": "r²SCAN", "program": "dft", "known_error": "On compounds other than oxides and halides in our tests, it missed measured formation enthalpies by 0.06 eV per atom and volumes by 1.6% on average. Its competing phases and elements may have used any of our builds. Put on one zero, their energies agreed within 0.13 meV per atom in nine of ten, but about one magnetic run in fifty ended in another state."}, "notes": ["A learned potential took the relaxation's first steps, and DFT finished it. No distortion of lower symmetry was looked for, except any that an order of spins or orbitals brings, so the crystal may be unstable against one.", "The values with spin–orbit coupling rest on a further run, with no atom moved. All the others leave it out.", "The hull is built from a list of measured and predicted phases of these elements, in the same method. Most of those were relaxed by a learned potential and then loosely by DFT, which in a few left the potential's cell as it was.", "In our tests the cohesive energies of 22 transition metals missed by 0.4 eV per atom on average, and a compound carries its elements' errors in proportion.", "The states at the Fermi level are averaged over about 0.1 eV.", "A label such as Ta1 counts that element's sites, in the structure's order.", "The formation energy is relative to ω-Ti (lower in r²SCAN than its usual form), bcc Ta, graphite and black As (not its usual form).", "Our list of phases has no other structure of this formula, so none was compared."], "values": {"formation_energy_eV_per_atom": -0.845, "energy_above_hull_meV_per_atom": 0, "cohesive_energy_eV_per_atom": 6.9, "band_gap_eV": 0.0, "states_at_fermi_level_per_eV_per_atom": 0.22, "unenhanced_sommerfeld_coefficient_mJ_per_K2_per_mol_of_atoms": 0.52, "density_g_per_cm3": 10.8, "volume_Å3_per_atom": 13.84, "magnetic_order": "none", "formation_energy_with_spin_orbit_eV_per_atom": -0.843, "band_gap_with_spin_orbit_eV": 0.0, "states_at_fermi_level_with_spin_orbit_per_eV_per_atom": 0.22, "dimensions_of_bonding": 3, "is_polar": false, "nearest_neighbours_Å": {"Ti–C": 2.19, "Ta–C": 2.2, "Ti–As": 2.58}, "neighbours": {"Ti": "3 C (2 at 2.19 and 1 at 2.23 Å), 3 As (1 at 2.58 and 2 at 2.60 Å), 1 Ti at 2.93 Å and 8 Ta (2 at 2.94, 2 at 3.26 and 4 at 3.31 Å) [TiC₃As₃ octahedron, angles 76 to 96°]", "Ta1 and Ta2": "3 C at 2.20 to 2.24 Å, 3 As at 2.64 to 2.66 Å, 4 Ti at 2.94 to 3.31 Å and 6 Ta at 2.95 to 3.65 Å [TaC₃As₃ octahedron, angles 78 to 97°]", "C1": "4 Ta at 2.20 Å and 2 Ti at 2.23 Å", "C2": "2 Ti at 2.19 Å and 4 Ta (2 at 2.20 and 2 at 2.24 Å)", "As1 and As2": "2 Ti at 2.58 to 2.60 Å and 4 Ta at 2.64 to 2.66 Å"}, "lowest_mixture_of_other_formulas": [{"formula": "TiTa3C2As2", "space_group": "P3m1", "share_of_atoms": 0.667, "formation_energy_eV_per_atom": -0.792, "structure_is_from": "OQMD"}, {"formula": "TiTaCAs", "space_group": "P6_3mc", "share_of_atoms": 0.333, "formation_energy_eV_per_atom": -0.903, "structure_is_from": "OQMD"}], "energy_above_that_mixture_meV_per_atom": -17}, "structure": {"cell": {"a": 9.882, "b": 5.71, "c": 12.228, "beta": 105.64}, "sites": [["Ti", "8f", 0.0498, 0.082, 0.9041], ["Ta", "8f", 0.1147, 0.4135, 0.0951], ["Ta", "8f", 0.2199, 0.4181, 0.405], ["C", "4c", 0.25, 0.25, 0], ["C", "8f", 0.0825, 0.2471, 0.5], ["As", "4e", 0, 0.5916, 0.25], ["As", "8f", 0.1625, 0.0792, 0.2502]], "relaxed_in": "r²SCAN", "before_relaxation": {"source": "a calculated one from the Open Quantum Materials Database", "space_group": "C2/c", "cell": {"a": 9.873, "b": 5.699, "c": 12.368, "beta": 105.48}, "sites": [["Ti", "8f", 0.05, 0.0822, 0.9051], ["Ta", "8f", 0.1147, 0.413, 0.095], ["Ta", "8f", 0.2201, 0.4179, 0.4051], ["C", "4c", 0.25, 0.25, 0], ["C", "8f", 0.0829, 0.2484, 0.5], ["As", "4e", 0, 0.5923, 0.25], ["As", "8f", 0.1617, 0.0775, 0.2504]]}}, "notes_on_the_results": {"notes": ["Through its 3 C and 3 As, Ti shares a face with 1 Ti, edges with 1 Ti and 8 Ta, and corners with 1 Ti (Ti–C–Ti 180°) and 8 Ta. Through its 3 C and 3 As, each Ta shares a face with 1 Ta, edges with 4 Ti and 5 Ta, and corners with 4 Ti and 5 Ta (Ta–C/As–Ta 135 to 180°).", "The relaxed crystal is itself among the listed phases, one from OQMD.", "No lower state came from starting with parallel or opposed spins."]}, "run_times": {"relaxation_and_ground_state": ["The learned potential PET-MAD, first guess at the structure, which DFT may not use (24 atoms): 14 s on 4 vCPUs (AMD EPYC).", "r²SCAN single point, 12 runs: from 8 s (24 atoms, 96 k-points, light settings) to 44 s (48 atoms, 54 k-points, spin-polarised, light settings) on 16 vCPUs, summing to 4.6 min.", "r²SCAN relaxation (24 atoms, 144 k-points, 5 steps): 28 s on 16 vCPUs (AMD EPYC).", "r²SCAN single point with band energies (24 atoms, 144 k-points, bands at 194 k-points): 45 s on 16 vCPUs (AMD EPYC).", "r²SCAN single point with density of states (24 atoms, 64 k-points, 512-point k-mesh for the density of states): 24 s on 16 vCPUs (AMD EPYC).", "r²SCAN+SOC single point with density of states (24 atoms, 64 k-points, 512-point k-mesh for the density of states): 90 s on 16 vCPUs (AMD EPYC).", "Together these used 2.1 vCPU-hours."]}}